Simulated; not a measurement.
{"formula": "C8H14O4", "space_group": "P2_1/c", "property": "band gap", "method": {"name": "HSE06, without phonons or spin–orbit coupling, but for the values that name the coupling", "program": "dft", "known_error": "In our tests on crystals of molecules or rare-gas atoms, HSE06's gap was 2 to 4.6 eV narrower than our G₀W₀'s and 3.8 narrower than one measured band gap, though 0.3 above one edge of absorption."}, "notes": ["HSE06's band edges were sought on its k-mesh, at points where the ground state's bands lie at or near their edges, and where its own levels pointed to a narrower gap. So a place that symmetry doesn't fix is usually taken from those bands, and is only rough.", "Coordinates of k are in the reciprocal axes of the conventional cell."], "values": {"band_gap_eV": 6.98, "gap_type": "direct", "valence_top_at": "near k = (0.5, 0.39, 0)", "conduction_bottom_at": "near k = (0.5, 0.39, 0)", "least_direct_gap_eV": 6.98, "band_gap_with_spin_orbit_eV": 6.98}, "structure": {"cell": {"a": 8.53, "b": 5.03, "c": 9.587, "beta": 93.22}, "sites": [["C", "4e", 0.0712, 0.0832, 0.0229], ["C", "4e", 0.1417, 0.0073, 0.1668], ["C", "4e", 0.2804, 0.183, 0.2103], ["C", "4e", 0.3713, 0.0968, 0.3404], ["H", "4e", 0.0386, 0.2058, 0.5219], ["H", "4e", 0.0528, 0.0196, 0.2447], ["H", "4e", 0.1614, 0.0586, 0.947], ["H", "4e", 0.1804, 0.7001, 0.6653], ["H", "4e", 0.2448, 0.1101, 0.7256], ["H", "4e", 0.3648, 0.1896, 0.1285], ["H", "4e", 0.4446, 0.6837, 0.0411], ["O", "4e", 0.3365, 0.5972, 0.9105], ["O", "4e", 0.4927, 0.2493, 0.8729]], "relaxed_in": "r²SCAN+rVV10", "starting_structure": "a measured one from the Crystallography Open Database"}, "ground_state": {"method": "r²SCAN+rVV10", "program": "dft", "energy_above_hull_meV_per_atom": 88, "band_gap_eV": 5.67, "magnetic_order": "none"}, "notes_on_the_results": {"notes": ["The valence bands are as high at the zone-boundary point k = (0.5, 0.5, 0), to within 0.01 eV.", "Spin–orbit coupling doesn't change the gap in r²SCAN on this structure, and so is taken not to change HSE06's.", "The remaining notes are on the crystal's structure and ground state.", "Its volume ends 6% smaller than in the measured structure from which it began. The calculation leaves out thermal and zero-point expansion."]}, "run_times": {"this_property": ["HSE06 single point with band energies (52 atoms, 18 k-points, bands at 8 k-points): 28 s on 16 vCPUs (Intel Xeon).", "r²SCAN single point, 2 runs (52 atoms): 11 s (24 k-points) and 13 s (96 k-points) on 16 vCPUs (Intel Xeon).", "r²SCAN single point with band energies, 2 runs (52 atoms, 24 k-points): 6 s (bands at 21 k-points) and 17 s (bands at 70 k-points) on 16 vCPUs (AMD EPYC).", "r²SCAN+SOC single point with band energies (52 atoms, 24 k-points, with a search for the band edges over many further k-points): 19 s on 16 vCPUs (Intel Xeon).", "Together these used 25 vCPU-minutes.", "Of these, the runs added for a study of the band edges with spin–orbit coupling (methods run: r²SCAN, r²SCAN+SOC) used 18 vCPU-minutes.", "A calculation may also rest on runs that weren't added for it."]}}